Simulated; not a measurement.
{"formula": "RbNdMo2O8", "space_group": "Pbcn", "property": "relaxed structure and formation energy", "method": {"name": "r²SCAN", "program": "our DFT code", "known_error": "On compounds of trivalent lanthanides with 4f in the core in our tests, it missed measured volumes by 1.5% and five formation enthalpies by 0.1 eV per atom on average. Its competing phases and elements may have used any of our builds. Put on one zero, their energies agreed within 0.13 meV per atom in nine of ten, but about one magnetic run in fifty ended in another state."}, "notes": ["The hull is built from a list of measured and predicted phases of these elements, in the same method. Most of those were relaxed by a learned potential and then loosely by DFT, which in a few left the potential's cell as it was.", "A label such as O1 counts that element's sites, in the structure's order.", "The formation energy is relative to bcc Rb, double hcp Nd, bcc Mo and O₂ molecules.", "Nd is calculated as trivalent, with its 4f electrons held in the core, so their moment and levels are left out. Its PAW file is pslibrary's, regenerated with an added f projector that was set by agreement with VASP.", "Holding 4f in the core leaves false steps in formation energy from one lanthanide to the next. In our tests against measurement, and relative to La₂O₃, the sesquioxides in plain r²SCAN are bound too weakly by 0.4 eV for each Pr, 0.25 for Nd and 0.1 for Sm, and too strongly by up to 0.1 for Tb to Er and 0.2 for Tm. Gd's and Lu's, with 4f in the valence, are 0.15 and 0.2 too weak on that scale. The steps are smaller in alloys. The energy above the hull mostly cancels these steps. A frozen 4f shell overstates the lanthanides' contraction. In our r²SCAN tests against measured cells, insulators' volumes were typically 2% too large with Pr or Nd and 1 to 2% too small with Dy to Tm, against 0.5% too large with Y, La or Lu.", "The gap in r²SCAN is usually too narrow, but the 4f levels that are left out, above all Pr's and Tb's, can really lie inside a wide gap, and make the real one narrower still."], "structure": {"cell": {"a": 5.184, "b": 19.056, "c": 8.261}, "sites": [["Rb", "4c", 0, 0.2299, 0.25], ["Nd", "4c", 0, 0.9933, 0.25], ["Mo", "8d", 0.0197, 0.3995, 0.5158], ["O", "8d", 0.1034, 0.3156, 0.9748], ["O", "8d", 0.2348, 0.4091, 0.683], ["O", "8d", 0.2205, 0.4015, 0.3431], ["O", "8d", 0.2452, 0.4629, 0.0011]], "relaxed_in": "r²SCAN", "before_relaxation": {"source": "a measured one from the Crystallography Open Database", "space_group": "Pbcn", "cell": {"a": 5.177, "b": 18.729, "c": 8.247}, "sites": [["Rb", "4c", 0, 0.2325, 0.25], ["Nd", "4c", 0, 0.9914, 0.25], ["Mo", "8d", 0.0214, 0.3986, 0.5209], ["O", "8d", 0.089, 0.311, 0.979], ["O", "8d", 0.231, 0.403, 0.683], ["O", "8d", 0.233, 0.397, 0.358], ["O", "8d", 0.239, 0.465, 0.011]]}}, "values": {"formation_energy_eV_per_atom": -2.618, "energy_above_hull_meV_per_atom": 0, "band_gap_eV": 4.07, "gap_is_direct": true, "least_direct_gap_eV": 4.07, "density_g_per_cm3": 4.47, "volume_Å3_per_atom": 17.0, "magnetic_order_without_4f_moments": "none", "dimensions_of_bonding": 3, "is_polar": false, "nearest_neighbours_Å": {"Mo–O": 1.72, "Nd–O": 2.38, "Rb–O": 2.85}, "neighbours": {"Rb": "10 O (6 at 2.85 to 3.04 and 4 at 3.55 to 3.74 Å) [4 more O at 4.42 to 4.43 Å]", "Nd": "8 O at 2.38 to 2.60 Å [NdO₈ square antiprism]", "Mo": "4 O at 1.72 to 1.84 Å [MoO₄ tetrahedron, angles 105 to 117°]", "O1": "1 Mo at 1.72 Å and 3 Rb (1 at 2.85, 1 at 2.90 and 1 at 3.74 Å)", "O2": "1 Mo at 1.78 Å, 1 Nd at 2.38 Å and 1 Rb at 3.04 Å", "O3": "1 Mo at 1.77 Å, 1 Nd at 2.40 Å and 1 Rb at 3.55 Å", "O4": "1 Mo at 1.84 Å and 2 Nd at 2.51 and 2.60 Å"}, "shortest_distances_of_other_pairs_Å": {"Nd–Mo": 3.76, "Mo–Mo": 3.84, "Rb–Mo": 3.91}, "lowest_mixture_of_other_formulas": [{"formula": "Nd2Mo3O12", "space_group": "C2/c", "share_of_atoms": 0.708, "formation_energy_eV_per_atom": -2.709, "structure_is_from": "the Materials Project"}, {"formula": "Rb2MoO4", "space_group": "C2/m", "share_of_atoms": 0.292, "formation_energy_eV_per_atom": -2.275, "structure_is_from": "the Materials Project"}], "energy_above_that_mixture_meV_per_atom": -36}, "measured": ["Measured at an unlisted temperature: a = 5.177 Å, b = 18.729 Å and c = 8.247 Å (Atuchin et al., Journal of Crystal Growth, 2010; COD 1529436). The relaxed volume is 2.1% larger. In the measured cell, the relaxed fractional coordinates put every atom within 0.17 Å of its measured place.", "Measured: volume 16.66 Å³/atom (diffraction)."], "notes_on_the_results": {"notes": ["DFT reaches this structure both by itself and after a learned potential has taken the relaxation's first steps. No distortion of lower symmetry was looked for, except any that an order of spins or orbitals brings, so the crystal may be unstable against one.", "Through its 8 O, Nd shares edges with 2 Nd, and corners with 8 Mo. Through its 4 O, Mo shares corners with 4 Nd. That count leaves out Rb.", "Another structure of this formula, one built by analogy with a form of RbPrMo₂O₈, in space group P4/nnc, lies 2 meV per atom above the crystal, which counts as a tie, and its volume is about 6% smaller.", "The relaxed crystal is itself among the listed phases, one from the Materials Project, and the Materials Project or the COD lists a sample in its space group.", "No moments survive from a start with parallel spins.", "The band gap is direct, at Γ."]}, "run_times": {"relaxation_and_ground_state": ["The learned potential PET-OMat, first guess at the structure, which DFT may not use (48 atoms): 11 s on 4 vCPUs (AMD EPYC).", "Our DFT code, r²SCAN single point, 3 runs (48 atoms): from 12 s (12 k-points, spin-polarised) to 36 s (48 k-points) on 16 vCPUs, summing to 68 s.", "Our DFT code, r²SCAN relaxation (48 atoms, 12 k-points, 6 steps): 40 s on 16 vCPUs (AMD EPYC).", "Our DFT code, r²SCAN relaxation (48 atoms, 8 k-points, 6 steps): 81 s on 4 vCPUs (Intel Xeon Platinum 8259CL).", "Our DFT code, r²SCAN single point with band energies, 2 runs (48 atoms, 12 k-points): 35 s (bands at 5 k-points) and 86 s (bands at 36 k-points) on 4 vCPUs (Intel Xeon 6975P-C).", "Together these used 43 vCPU-minutes."]}}